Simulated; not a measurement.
{"formula": "NaLi2TiF8", "space_group": "P2/m", "property": "electric field gradients and quadrupole couplings", "method": {"name": "r²SCAN", "program": "dft", "known_error": "In our tests on 74 crystals, none a known magnet or with a U, 83 quadrupole couplings lay typically 10% from the measured ones, but small ones can be far off, and in four salts with nearly degenerate d orbitals Fe's Mössbauer splittings were mostly 1.6 to 3 times too large."}, "notes": ["The gradients are for atoms at rest. Vzz is the tensor's principal value of largest size. A coupling is the size of eQVzz/h, for the isotope's tabulated quadrupole moment Q (Stone, IAEA, INDC(NDS)-0833, 2021). A site's number counts its element's sites in the structure's order.", "The gradients are those of the magnetic state, whose order, uneven filling of the orbitals or slight distortion can give a site a gradient or an asymmetry that the structure's symmetry forbids. Where it makes a site's atoms differ, the largest is given. An NQR line leaves out the hyperfine field of that order, which would split it.", "The remaining notes are on the crystal's structure and ground state.", "Where the moments lie on non-metals, the gap in r²SCAN can be far narrower than a hybrid functional's.", "r²SCAN can choose the wrong magnetic order, or give one to a crystal that really has none."], "caution": "The crystal's structure or ground state is in some doubt; see the notes after the results.", "structure": {"cell": {"a": 4.591, "b": 6.499, "c": 4.663, "beta": 90.1}, "sites": [["Na", "1a", 0, 0, 0], ["Li", "2l", 0.5, 0.2731, 0.5], ["Ti", "1b", 0, 0.5, 0], ["F", "2m", 0.3362, 0, 0.3698], ["F", "2n", 0.278, 0.5, 0.2958], ["F", "4o", 0.2057, 0.2908, 0.8133]], "relaxed_in": "r²SCAN", "starting_structure": "a calculated one from the Alexandria database"}, "values": {"sites": {"Na": {"Vzz_1e21_V_per_m2": -0.91, "asymmetry": 0.47, "Vzz_axis": "along b", "isotope": "23Na", "quadrupole_coupling_size_MHz": 2.29, "highest_NQR_line_MHz": 1.18}, "Li": {"Vzz_1e21_V_per_m2": 0.058, "asymmetry": 0.3, "isotope": "7Li", "quadrupole_coupling_size_MHz": 0.056, "highest_NQR_line_MHz": 0.028}, "Ti": {"Vzz_1e21_V_per_m2": -1.03, "asymmetry": 0.49, "isotope": "49Ti", "quadrupole_coupling_size_MHz": 6.14, "highest_NQR_line_MHz": 1.28}, "F1": {"Vzz_1e21_V_per_m2": 26.4, "asymmetry": 0.17}, "F2": {"Vzz_1e21_V_per_m2": 5.49, "asymmetry": 0.52}, "F3": {"Vzz_1e21_V_per_m2": 4.83, "asymmetry": 0.4}}}, "ground_state": {"method": "r²SCAN", "program": "dft", "energy_above_hull_meV_per_atom": 42, "magnetic_order": "ferromagnetic", "kind_of_order_is_decided_in_this_method": false}, "notes_on_the_results": {"notes": ["The remaining notes are on the crystal's structure and ground state.", "The magnetic order is undecided, since the lowest states are too close to rank with confidence.", "The gap depends on the order: in r²SCAN and on the same k-points, another state, with opposed spins and no net moment, has a gap that is 0.08 eV wider."]}, "run_times": {"this_property": ["r²SCAN single point with electric field gradients (12 atoms, 256 k-points, spin-polarised): 20 s on 16 vCPUs (Intel Xeon)."]}}